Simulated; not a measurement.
{"formula": "PtBe", "space_group": "Pm-3m", "property": "optical response and colour of a metal", "method": {"name": "r²SCAN", "program": "dft", "known_error": "In our tests on 21 metals, its reflectance near 633 nm missed the measured one by 4 percentage points in the median, but by 19 to 28 in copper, TiN and AuAl₂, and in an earlier test by 38 in VN."}, "notes": ["The spectrum is that of independent particles, without local fields or spin–orbit coupling. The free electrons' damping isn't calculated, but taken as 0.1 eV. The transitions between bands are smeared by 0.1 eV, and their lifetimes, which would smooth peaks and dips, are left out.", "A reflectance is a flat surface's at normal incidence, and the colour is that of its mirror reflection in daylight. They and ε are means over polarisations. The film is free-standing and has that mean ε, and the sunlight is AM1.5G. The sphere is far smaller than the wavelength, and a value for a range is a mean over photon energy.", "The lowest plasmon is taken as the first energy at which ε₁ rises through zero with an ε₂ under 2, or under 5 if that zero is sharp. The strongest peak of energy loss can lie far higher. Over 8 eV ε₁ often grazes zero, so the plasmon can be many eV wide, and another zero could have counted. Its energy hasn't been tested against measurement."], "values": {"unscreened_plasma_energy_of_free_electrons_eV": 6.78, "lowest_plasmon_eV": 23.0, "interband_onset_eV": null, "reflectance_percent": {"450 nm": 46, "550 nm": 51, "633 nm": 54, "650 nm": 55}, "permittivity_at_633_nm": {"ε1": -3.6, "ε2": 15}, "interband_ε2": {"0.5 eV": 20, "0.75 eV": 27, "1 eV": 21, "1.25 eV": 18, "1.5 eV": 16, "2 eV": 15, "3 eV": 11, "5 eV": 8.2}, "plasmonic_quality_−ε1/ε2_at_633_nm": 0.23, "colour_CIELAB": {"L*": 77, "a*": 1, "b*": 6, "C*": 6}, "sunlight_absorbed_by_an_opaque_piece_percent": 38, "daylight_through_a_10_nm_film_percent": 31, "absorption_of_a_small_sphere_in_water_um2_per_um3": {"400 to 700 nm": 19, "700 to 1350 nm": 6.1}, "mean_interband_ε2_from_800_to_2500_nm": 21}, "structure": {"cell": {"a": 2.83}, "sites": [["Pt", "1a", 0, 0, 0], ["Be", "1b", 0.5, 0.5, 0.5]], "relaxed_in": "r²SCAN", "starting_structure": "a calculated one, made by putting other elements into a structure from the Materials Project or the Crystallography Open Database and relaxing it with the learned potential PET-OMat"}, "ground_state": {"method": "r²SCAN", "program": "dft", "energy_above_hull_meV_per_atom": 0, "magnetic_order": "none"}, "notes_on_the_results": {"notes": ["The mean ε₁ first rises through zero at 2.90 eV, but with an ε₂ of 12 that is too damped to count as a plasmon. The lowest zero that is sharp, or has little loss, is the plasmon at 23.00 eV.", "Up to 8 eV, the mean ε₂ of the transitions between bands has a local peak of 27 at 0.7 eV. It is already over 1 at 0.3 eV, the lowest energy that is looked at, so no onset is given. A clear window, in which it stays under 1 just above the plasmon, is looked for only where the plasmon lies under 5 eV.", "The absorption of a small sphere of it in water has no strong, clear peak between 0.5 and 5 eV, but rises to 56 μm² per μm³ by 5 eV. The sphere's plasmon needs ε₁ near −3.5 and a small ε₂."]}, "run_times": {"this_property": ["r²SCAN single point with independent-particle optics (2 atoms, 2,916 k-points, 25 bands, k·p interpolation between the k-points): 18 s on 4 vCPUs (Intel Xeon)."]}}